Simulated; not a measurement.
{"formula": "Ti2FeIr2AuAl2", "space_group": "P-4m2", "property": "orbital make-up of the electronic states", "method": {"name": "r²SCAN, with Löwdin's projections of the states", "program": "our DFT code", "known_error": "In our tests on 61 crystals, our DFT code and VASP agreed within 0.05 eV on a centre and 1 point on a share nine times in ten, but another choice of orbitals often changes a share by 10 to 60% of itself, and typically moves a centre by 0.1 eV, or by 0.3 for an early metal's d and 0.7 for a metal's p."}, "notes": ["Our DFT code projects the states on free atoms' orbitals, made orthogonal by Löwdin's method, and our own script averages over energy, so counts and shares are approximate.", "A shell's centre is the mean energy of the middle 80% of its filled states, over all its element's atoms, and its marks are the means around their 10% and 90% points. Its count includes its share of the bonds, so a formally empty shell has one too.", "Energies are from the Fermi level, and states are counted down to −12 eV, or −17 for Ti 3d and Al 3p. A shell may have gaps between its marks, so its centre is a mean and needn't be a level. Weight in a distant band can pull a mark far out, and the centre too.", "Densities of states are of both spins, and are converged to about 5%, except beside narrow peaks and in dips. Those at the Fermi level are averaged over about 0.1 eV, so beside a steep edge they take in its tail.", "The rest of the states lies in shells that aren't named, such as most elements' outer s, or in no orbital, as between the atoms. Most metals' empty p shells aren't projected on, so their neighbours' counts and shares take in part of that weight.", "These states are calculated without spin–orbit coupling, which would split Au 5d and Ir 5d.", "The remaining notes are on the crystal's structure and ground state.", "r²SCAN puts the magnetic metals Cr, Fe and Co too low in energy beside many of their compounds, so one that has been made can seem unstable, most of all where that element is among its competing phases.", "r²SCAN can give a metal moments that are too large, or that the real one lacks, and can choose the wrong order."], "structure": {"cell": {"a": 4.272, "c": 6.323}, "sites": [["Ti", "2g", 0, 0.5, 0.2325], ["Fe", "1a", 0, 0, 0], ["Ir", "1b", 0.5, 0.5, 0], ["Ir", "1d", 0, 0, 0.5], ["Au", "1c", 0.5, 0.5, 0.5], ["Al", "2g", 0, 0.5, 0.76]], "relaxed_in": "r²SCAN", "starting_structure": "a calculated one from the Open Quantum Materials Database"}, "values": {"filled_shells": {"Ti 3d": {"electrons_per_atom": 2.9, "centre_eV": -2.7, "lower_mark_eV": -6.0, "upper_mark_eV": -0.6}, "Fe 3d": {"electrons_per_atom": 6.9, "centre_eV": -2.0, "lower_mark_eV": -4.0, "upper_mark_eV": -0.7}, "Ir 5d": {"electrons_per_atom": 8.1, "centre_eV": -3.49, "lower_mark_eV": -5.6, "upper_mark_eV": -1.7}, "Au 5d": {"electrons_per_atom": 9.5, "centre_eV": -6.02, "lower_mark_eV": -7.2, "upper_mark_eV": -3.5}, "Al 3p": {"electrons_per_atom": 2.5, "centre_eV": -4.14, "lower_mark_eV": -7.3, "upper_mark_eV": -1.1}}, "states_at_the_fermi_level_per_eV_per_atom": 0.46, "mean_states_per_eV_per_atom_in_ranges_from_the_fermi_level": {"−1.5 to 0 eV": 0.62, "−0.3 to 0 eV": 0.42, "0 to 0.3 eV": 0.5, "0 to 1.5 eV": 0.63}, "shares_at_the_fermi_level_percent": {"Ti 3d": 29, "Ir 5d": 24, "Fe 3d": 17, "Al 3p": 14, "Au 5d": 5, "the rest": 11}, "states_at_the_fermi_level_per_eV_per_atom_of_its_element": {"Ti 3d": 0.53, "Fe 3d": 0.62, "Ir 5d": 0.45, "Au 5d": 0.18, "Al 3p": 0.26}}, "ground_state": {"method": "r²SCAN", "program": "our DFT code", "energy_above_hull_meV_per_atom": 75, "magnetic_order": "antiferromagnetic"}, "notes_on_the_results": {"notes": ["Within 1.5 eV of the Fermi level the density of states, per eV and atom and averaged over about 0.1 eV, is highest (1.16) at the upper end of that range. Within 1.5 eV of the Fermi level it is lowest (0.41) at −0.15 eV."]}, "run_times": {"this_property": ["Our DFT code, r²SCAN single point with density of states (16 atoms, 6×6×6 k-mesh, 11×11×11 k-mesh for the density of states, spin-polarised): 1.9 min on 16 vCPUs (AMD EPYC)."]}}